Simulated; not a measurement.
{"formula": "Rb2USe2Br2", "space_group": "I4/mmm", "property": "effective masses", "method": {"name": "r²SCAN+rVV10 without spin–orbit coupling or phonons, as the bare bands' conductivity masses, averaged over each edge's carriers at 300 K", "program": "The DFT code and BoltzTraP2 26.3.1"}, "notes": ["A carrier's mass is the harmonic mean over directions.", "The distance to the next band is the least at one k-point, among the states within 0.1 eV of the edge.", "The masses are averaged over magnetic domains.", "The moments are held in their order, which a real crystal may have lost at 300 K. Another order, even of nearly the same energy, can halve or double a heavy mass.", "Values are capped at 50 mₑ. A heavier mass is only rough, and the interpolation's noise can make it far too light.", "In reality an actinide's 5f bands are much changed by spin–orbit coupling and by correlation, which are left out, so the figures for any edge that is made of them are only a rough guide.", "The remaining notes are on the crystal's structure and ground state.", "A partly filled 5f shell has several states in r²SCAN, and a calculation can end in one that is up to 0.1 eV per atom above the lowest, with another gap and another ranking of the magnetic orders.", "The ground state's moments on uranium are the spins alone, without the orbital moments that spin–orbit coupling brings. The real moments on uranium, and their order, may be quite different, or they may vanish.", "r²SCAN puts the filled 5f levels of uranium too high and the empty ones too low, so the real gap may be much wider than r²SCAN's.", "With spin–orbit coupling a gap in r²SCAN+rVV10 is usually too narrow, so it needn't be nearer the real one than the gap without.", "r²SCAN+rVV10 can choose the wrong magnetic order, or give one to a crystal that really has none."], "caution": "Some of these results are doubtful; see the notes after them.", "values": {"electron_mass_mₑ": 3.7, "electron_masses_by_direction_mₑ": {"in the ab plane": 2.5, "along c": "over 50"}, "electron_density_of_states_mass_mₑ": 4.9, "effective_density_of_conduction_states_at_300_K_per_cm3": 2.7e+20, "distance_to_the_next_conduction_band_of_its_spin_eV": 0.12, "hole_mass_mₑ": 7.9, "hole_masses_by_direction_mₑ": {"in the ab plane": 5.5, "along c": "over 50"}, "hole_density_of_states_mass_mₑ": 6.4, "effective_density_of_valence_states_at_300_K_per_cm3": 4e+20, "distance_to_the_next_valence_band_of_its_spin_eV": 0.11}, "structure": {"cell": {"a": 5.506, "c": 17.242}, "sites": [["Rb", "4e", 0, 0, 0.3648], ["U", "2a", 0, 0, 0], ["Se", "4c", 0, 0.5, 0], ["Br", "4e", 0, 0, 0.1681]], "relaxed_in": "r²SCAN+rVV10", "starting_structure": "a calculated one from the Alexandria database"}, "ground_state": {"method": "r²SCAN+rVV10", "program": "dft", "energy_above_hull_meV_per_atom": 66, "magnetic_order": "antiferromagnetic"}, "notes_on_the_results": {"notes": ["Those differ slightly, which adds to the error of any difference between the runs, and can by itself fail a check.", "Electrons: 2.50 mₑ in the ab plane and 21000 along c, with a harmonic mean of 3.75. Their density-of-states mass, with all bands and valleys, is 4.89 mₑ. At the edge's own wavevector, the next band of its spin lies 0.28 eV higher. Among the states within 0.1 eV of the edge, that vertical distance falls to about 0.12 eV.", "Holes: 5.53 mₑ in the ab plane and 58 along c, with a harmonic mean of 7.92. Their density-of-states mass, with all bands and valleys, is 6.37 mₑ. At the edge's own wavevector, the next band of its spin lies 0.19 eV lower. Among the states within 0.1 eV of the edge, that vertical distance falls to about 0.11 eV.", "The gap of these bands, 0.71 eV, is well under HSE06's, 1.86, so their edges may be other states than the real ones, or have other shapes.", "The magnetic cell is twice as large as the crystal's primitive cell. That folds the bands, so the next band can be the same one, brought from another wavevector.", "The remaining notes are on the crystal's structure and ground state.", "In its magnetic order, a distortion strains the crystal by up to 0.4% and shifts atoms by up to 0.03 Å, which is averaged out in the structure that is given."], "on_the_method": {"known_error": "We have no test on magnets or on bands as narrow as its electrons' and holes', whose masses depend strongly on the functional, and whose real carriers often hop as small polarons."}}, "run_times": {"this_property": ["r²SCAN+rVV10 single point with band energies (14 atoms, 80 k-points, bands at 36 k-points, spin-polarised): 36 s on 16 vCPUs (Intel Xeon).", "r²SCAN+rVV10 single point with band energies, 6 runs (14 atoms, 80 k-points, spin-polarised): from 2.5 min (bands at 36 k-points) to 8.0 min (bands at 320 k-points) on 16 vCPUs, summing to 26 min.", "BoltzTraP2, band interpolation and Boltzmann transport (14 atoms, 12 bands, 217 irreducible k-points): 6 s on 4 vCPUs (AMD EPYC).", "Together these used 7.2 vCPU-hours."]}}